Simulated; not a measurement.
{"formula": "V2WCr", "space_group": "Fm-3m", "property": "Bader charges", "method": {"name": "r²SCAN, with Bader's analysis of the density", "program": "our DFT code", "known_error": "In our tests on over 100 crystals, our DFT code's and VASP's mean charges of an element differed by 0.01 e in the median, and by about 0.3 e at most, in perchlorates, where our DFT code's match a calculation with all the electrons."}, "notes": ["A Bader charge is not an oxidation state: in a salt it's usually smaller, and in an alloy it also counts how the atoms share the space.", "Our own script averages the atoms' charges, and gives any maximum of the density on a bond between two like atoms of a non-metal or metalloid to those atoms.", "Electrons between the atoms, as in an electride, count as an atom's unless the density has a maximum there.", "The values leave out spin–orbit coupling.", "The remaining notes are on the crystal's structure and ground state.", "r²SCAN puts the magnetic metals Cr, Fe and Co too low in energy beside many of their compounds, so one that has been made can seem unstable, most of all where that element is among its competing phases.", "r²SCAN can give a metal moments that are too large, or that the real one lacks, and can choose the wrong order."], "caution": "The crystal's structure or ground state is in some doubt; see the notes after the results.", "structure": {"cell": {"a": 6.026}, "sites": [["V", "8c", 0.25, 0.25, 0.25], ["W", "4a", 0, 0, 0], ["Cr", "4b", 0.5, 0.5, 0.5]], "relaxed_in": "r²SCAN", "starting_structure": "a calculated one from the Alexandria database"}, "values": {"mean_charges_e": {"V": 0.63, "W": -1.22, "Cr": -0.04}, "mean_basin_volumes_Å3": {"V": 10.7, "W": 20.3, "Cr": 12.8}}, "ground_state": {"method": "r²SCAN", "program": "our DFT code", "energy_above_hull_meV_per_atom": 65, "magnetic_order": "antiferromagnetic"}, "notes_on_the_results": {"notes": ["The remaining notes are on the crystal's structure and ground state.", "In its magnetic order, a distortion strains the crystal by up to 3.0%, which is averaged out in the structure that is given."]}, "run_times": {"this_property": ["Our DFT code, r²SCAN single point with Bader charges (8 atoms, 864 k-points, spin-polarised): 92 s on 4 vCPUs (Intel Xeon)."]}}